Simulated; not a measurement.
{"formula": "KCu3S2", "space_group": "C2/m", "property": "the gap in a hybrid whose share of exact exchange follows the crystal's screening", "method": {"name": "a dielectric-dependent hybrid, starting from the crystal as relaxed in r²SCAN", "program": "dft", "run_in": "DD-r²SCANH with spin–orbit coupling", "in_general": "DD-r²SCANH is r²SCAN with a share 1/ε∞ of exact exchange at every range. Elements beyond Ni bring spin–orbit coupling, except beside some lanthanides. Zero-point motion, narrowing wide gaps by up to 1 eV, is omitted. Allowing for both, over 39 solids (Riemelmoser et al., 2026, Nat. Commun. 17, 8323) its mean error was 0.1 eV for gaps under 4.5 eV and 0.4 above. HSE06 rivals it only below 2 eV. The DFT code gives the permittivity and the levels, and our own scripts find the band edges among them.", "caveats": ["This hybrid has no fitted number, but its authors chose r²SCAN as its base by agreement with measured band gaps, and this crystal may have been among those compared."]}, "notes": ["The DFT code calculated the crystal as relaxed in r²SCAN, with no atom moved, in the dielectric-dependent hybrid DD-r²SCANH, which here is r²SCAN with 13.9% exact exchange at every range."], "caution": "Some of these results are doubtful; see the notes after them.", "values": {"band_gap_by_DD-r²SCANH_in_eV": 1.69, "excess_of_the_least_direct_gap_over_the_band_gap_by_DD-r²SCANH_in_eV": 0.08, "electronic_permittivity_by_r²SCAN": 7.19}, "structure": {"cell": {"a": 14.52, "b": 3.869, "c": 8.246, "beta": 113.04}, "sites": [["K", "4i", 0.1338, 0, 0.0434], ["Cu", "4i", 0.0649, 0, 0.4115], ["Cu", "4i", 0.31, 0, 0.5799], ["Cu", "4i", 0.4061, 0, 0.3614], ["S", "4i", 0.1935, 0, 0.691], ["S", "4i", 0.4774, 0, 0.7589]], "relaxed_in": "r²SCAN", "starting_structure": "a measured one from the Crystallography Open Database"}, "notes_on_the_results": {"notes": ["That share is the inverse of the electronic permittivity, which by perturbation theory in r²SCAN is 7.19, the mean of the principal values 5.23, 8.14 and 8.19. One share is a rough description of screening that differs so much by direction.", "Band gap in DD-r²SCANH, with spin–orbit coupling: 1.69 eV, indirect, from the zone-boundary point k = (1, 0, −0.5) to Γ. The least direct gap is 1.77 eV, at Γ. Without the coupling the band gap is the same. The change that the coupling makes was found on a coarser k-mesh. Here k is in the reciprocal axes of the conventional cell."]}, "run_times": {"this_calculation": ["r²SCAN DFPT permittivity and Born charges with their ground state (12 atoms, 108 k-points, 450-point k-mesh for the density and further k-points of its own for the field's response): 3.0 min on 16 vCPUs (AMD EPYC).", "r²SCAN-based global hybrid single point, 2 runs (12 atoms): 31 s (36 k-points) and 74 s (80 k-points) on 16 vCPUs (AMD EPYC).", "r²SCAN-based global hybrid single point with band energies, 2 runs (12 atoms, bands at 3 k-points): 2.7 min (36 k-points) and 3.0 min (80 k-points) on 16 vCPUs (Intel Xeon).", "r²SCAN+SOC single point with band energies (12 atoms, 60 k-points, with a search for the band edges over many further k-points): 11 s on 16 vCPUs (AMD EPYC).", "r²SCAN-based global hybrid+SOC single point with band energies (12 atoms, 36 k-points, bands at 1 k-point): 2.1 min on 32 vCPUs (AMD EPYC).", "Together these used 3.9 vCPU-hours."]}}